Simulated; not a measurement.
{"formula": "CaAgSn2", "space_group": "Cmcm", "property": "plasma frequency and Fermi velocity", "method": {"name": "r²SCAN", "program": "The DFT code and BoltzTraP2 26.3.1", "known_error": "In our tests on 28 metals, its plasma frequencies missed the measured ones by 13% in the median and were mostly too high, most of all in the magnets Fe and FeSn, at 1.7 and 2.6 times the measured."}, "notes": ["BoltzTraP2 interpolated the bands from 460 irreducible k-points. The sums over the Fermi surface are at 300 K, without spin–orbit coupling. The plasma frequency is Drude's, unscreened. All electrons are taken to have one mean free path λ, which isn't calculated. Correlations that make electrons heavier are left out.", "The remaining notes are on the crystal's structure and ground state.", "r²SCAN puts grey tin, the reference for Sn, about 0.1 eV per atom too far below white tin, the metal (against the real difference in Mehl et al., arXiv:2010.07168). So a metal's formation energy can be about 0.1 eV too high for each Sn atom, as our fit to measured intermetallics also finds, with a wide scatter. That changes its energy above the hull only where elemental Sn is a competing phase."], "structure": {"cell": {"a": 4.649, "b": 11.763, "c": 7.335}, "sites": [["Ca", "4c", 0, 0.0784, 0.25], ["Ag", "4c", 0, 0.8022, 0.25], ["Sn", "8f", 0, 0.3741, 0.0445]], "relaxed_in": "r²SCAN", "starting_structure": "a calculated one from the Alexandria database"}, "values": {"plasma_frequency_eV": 4.61, "rms_fermi_velocity_1e5_m_per_s": 7.64, "resistivity_times_mean_free_path_1e-16_ohm_m2": 19.0, "lowest_plasma_frequency_eV": 3.81, "highest_plasma_frequency_eV": 5.11, "resistivity_times_mean_free_path_along_best_axis_1e-16_ohm_m2": 16.5, "resistivity_times_mean_free_path_along_worst_axis_1e-16_ohm_m2": 25.5}, "ground_state": {"method": "r²SCAN", "program": "dft", "energy_above_hull_meV_per_atom": 64, "magnetic_order": "none"}, "notes_on_the_results": {"notes": ["The plasma frequency is 5.11 eV along b, 4.82 along c and 3.81 along a, with a root mean square of 4.61. On their own k-mesh, these sums have 0.35 states per eV and atom at the Fermi level.", "The resistivity times λ is 16.5 × 10⁻¹⁶ Ω m² along b, 17.2 along c and 25.5 along a, with a harmonic mean of 19.0."]}, "run_times": {"this_property": ["r²SCAN single point with band energies (8 atoms, 240 k-points, bands at 83 k-points): 21 s on 4 vCPUs (AMD EPYC).", "r²SCAN single point with band energies, 4 runs (8 atoms, 240 k-points): from 13 s to 15 s (both of those: bands at 320 k-points) on 16 vCPUs, summing to 57 s.", "BoltzTraP2, band interpolation and Boltzmann transport, 3 runs (8 atoms, 7 bands): from 8 s (83 irreducible k-points) to 11 s (460 irreducible k-points) on 4 vCPUs (AMD EPYC), summing to 27 s.", "Together these used 18 vCPU-minutes."]}}